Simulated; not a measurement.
{"subject": "Diffusion of one Pt adatom on Ti(0001) under 1.5% of biaxial tension", "series": ["Adatoms on Ti(0001) under 1.5% of biaxial tension, in which the adatom changes", "Pt adatoms on Ti(0001), under strain, in which the biaxial strain changes"], "substrate": "The cell has Ti₆₄ and one adatom, in 11.78 × 11.78 Å at 60°, and is 22.2 Å high. It was cut from the hcp crystal (a = 2.901 Å in PBEsol, and r²SCAN+rVV10's c/a of 1.580), with close-packed rows along x, and its lowest 32 atoms are held. In PBEsol the slab's moments of over 0.3 μB are all parallel. The clean slab was relaxed in each semilocal method, also from one random shake, which found nothing lower by over 0.02 eV. No other reconstruction was tried, whatever the real face does.", "method": {"PBEsol": "Plane-wave PAW in the DFT code, with a cutoff of 420 eV (the middle of a smooth one), 3 × 3 k-points centred on Γ, Gaussian smearing of 0.15 eV extrapolated to zero, and a dipole correction. Spin is collinear, with a free moment. Each site and saddle is converged to 0.03 eV/Å on DFT's own forces, and each saddle's DFT curvature along its path is negative or nearly zero, unless a doubt says otherwise. Forces had an SCF tolerance of 1e-6 eV an atom, which is looser than the default. Each energy had the default, and the program's search for lower electronic states. In a magnetic slab that search keeps the order of the slab's moments.", "r²SCAN+rVV10": "Converged in the same way at its own lattice constant (+0.9%), with a cutoff of 570 eV. Its points began at PBEsol's, and it had no search of its own for other sites or paths.", "RPBE": "Converged in the same way at its own lattice constant (+2.3%), with a cutoff of 420 eV. Its points began at PBEsol's, and it had no search of its own for other sites or paths.", "search": "The learned potential PET-MAD-S v1.6.0 and then PET-OMAD-S v1.0.0, corrected to this case's 11 PBEsol points, proposed the structures. From 6 unlike places it found 1 site and traced 1 path between sites, and 2 exchanges with one surface atom, of which DFT followed the lowest if it came within about 0.6 eV of the hops. Every energy here is DFT's, but which sites a saddle joins, and the stability of each point in other directions, rest on that corrected potential. An exchange that DFT didn't follow can still end far below the adatom's lowest site.", "left_out": "The energies have no zero-point or thermal part, and no spin–orbit coupling. The cell is neutral, and the surface has no defects but those named."}, "known_errors": ["No measurement on a strained, capped, alloyed or partly covered metal was compared. Against 87 measured barriers on flat faces, mostly of metals, r²SCAN+rVV10's median error is 26% (0.08 eV), more often too high than too low, which misses our mark of 20%. Between cases that share an adatom or a substrate and differ by over 0.1 eV, it has the right order in 169 of 186 pairs, with a mean error of 47% of the mean difference. The measurements have errors too, and those of different laboratories sometimes differ severalfold. On the 67 that all three have, the median errors are 25% in r²SCAN+rVV10, 26% in PBEsol and 19% in RPBE.", "Against 26 measured adsorption energies of metal atoms, nearly all on metals, r²SCAN+rVV10's median error is 26% (0.53 eV; always guessing the measured median gives 15%), and it binds too strongly in 21. That misses our mark of 10%.", "A harder search from other starts, begun on another potential, was made for 24 random cases of this sort. It changed none of 31 barriers by over 0.03 eV, and 2 more had a value in only one of the searches. Rearranged structures are only met by chance, and it met one over 0.1 eV below the usual search's lowest in 1 of those cases. In one its lowest site was 1.6 eV (20%) higher.", "In 15 random cases on flat metals, two more layers with a finer k-mesh and more vacuum changed barriers by a mean of 0.01 eV (2% of their mean size) and at most 0.03 eV, and adsorption energies by a mean of 0.04 eV (1% or less of their mean size) and at most 0.14 eV. In 1 case the larger cell gave no barrier. In one more the two cells' lowest sites were unlike structures, 2.8 eV apart.", "In 11 random cases on flat metals, a wider cell changed barriers by a mean of 0.01 eV (3% of their mean size) and at most 0.07 eV, and adsorption energies by a mean of 0.04 eV (1% of their mean size) and at most 0.11 eV. In one more the two cells' lowest sites were unlike structures, 1.1 eV apart."], "meanings": "An adsorption energy is from the clean slab and the free atom, and is negative where the atom binds. A barrier for hopping is the highest saddle on the lowest route that was found from the adatom's lowest site to a copy of it, less that site's energy. A structure counts as rearranged, and not as a site, if an atom of the slab has left its place, or if the adatom lies over 2 Å below where it would touch the slab from above (by covalent radii).", "energies_eV": {"barrier for hopping, in the easiest direction": {"PBEsol": 0.266, "r²SCAN+rVV10": 0.192, "RPBE": 0.238}, "adsorption energy": {"PBEsol": -7.9, "r²SCAN+rVV10": -7.203, "RPBE": -6.559}}, "agreement_between_methods": ["The barrier for hopping spans 0.074 eV among these 3 methods, or 32% of their mean size.", "The adsorption energy spans 1.341 eV among these 3 methods, or 19% of their mean size.", "They agree on the sign of each energy that more than one of them gives."], "rates_per_second": {"about": "At 25, 100, 250 and 400 °C, for crossing one copy of that saddle from the site that its barrier counts from, by transition-state theory with no tunnelling or recrossing. Every method takes PBEsol's prefactors, which treat the adatom alone, on a held slab, as a quantum harmonic oscillator. The prefactors haven't been checked against measurements, and an error of 0.1 eV in a barrier changes a rate 49-fold at 25 °C and 5.6-fold at 400 °C.", "hopping, in the easiest direction": {"prefactor": "2.3e12, 2.3e12, 2.3e12, 2.3e12 (from vibrations of 2.1, 2.1 and 4.4 THz at the site, and 2.0 and 4.3 THz across the saddle)", "PBEsol": "7.4e7, 6.0e8, 6.4e9, 2.4e10", "r²SCAN+rVV10": "1.3e9, 5.9e9, 3.3e10, 8.5e10", "RPBE": "2.2e8, 1.4e9, 1.2e10, 3.8e10", "fastest_over_slowest": "18, 10, 5.2, 3.6"}}, "routes_in_PBEsol": {"barrier for hopping, in the easiest direction": "Routes of this height span the whole plane. On the corrected potential one of them has 1 move, of 2.9 Å, and advances by (1.5, -2.5) Å."}, "sites_and_saddles_in_PBEsol": {"lowest site": {"place": "an fcc hollow (above no atom of the second layer)", "nearest_neighbours_A": "3 Ti at 2.45", "height_over_the_clean_slab's_outermost_atom_A": 1.71, "most_displaced_atom_of_the_slab": "Ti, by 0.10 Å", "adatom's_Hirshfeld_moment_muB_along_the_top_layer's": 0.0, "change_in_the_work_function_eV": -0.03, "atoms_around_the_adatom_A": "Pt 0.00 0.00 0.00; Ti -1.48 0.86 -1.74; Ti 0.01 -1.72 -1.74; Ti 1.49 0.86 -1.74; Ti -2.90 -1.67 -1.65; Ti 0.01 3.35 -1.65; Ti 2.91 -1.68 -1.65"}, "saddle of the hop": {"energy_over_the_lowest_site_eV": 0.266, "place": "an hcp hollow (above an atom of the second layer)", "nearest_neighbours_A": "1 Ti at 2.43, 1 Ti at 2.47, 1 Ti at 2.48", "height_over_the_clean_slab's_outermost_atom_A": 1.76, "most_displaced_atom_of_the_slab": "Ti, by 0.09 Å", "adatom's_Hirshfeld_moment_muB_along_the_top_layer's": 0.0, "change_in_the_work_function_eV": -0.01, "adatom's_rough_share_of_the_motion_along_the_path": 0.59, "atoms_around_the_adatom_A": "Pt 0.00 0.00 0.00; Ti -1.40 -0.81 -1.82; Ti 1.58 -0.77 -1.74; Ti 0.12 1.76 -1.74; Ti 0.10 -3.34 -1.68; Ti -2.84 1.76 -1.68; Ti 0.13 0.07 -3.93; Ti 3.09 1.78 -1.73"}}, "clean_surface": {"work_function_eV": {"PBEsol": 4.42, "r²SCAN+rVV10": 4.02, "RPBE": 3.94}, "top_layer's_d_band_centre_from_the_Fermi_level_eV": {"PBEsol": {"Ti": 1.02}}, "largest_Hirshfeld_moment_of_an_atom_muB": {"PBEsol": 0.86, "r²SCAN+rVV10": 1.74, "RPBE": 1.25}}, "free_atom": {"moment_muB": {"PBEsol": 2.0, "r²SCAN+rVV10": 2.0, "RPBE": 2.0}, "has_fractional_occupations_in": ["PBEsol"]}, "run_times": ["r²SCAN+rVV10 relaxation of a bulk metal in the DFT code (2 atoms): 12 s on 8 vCPUs (AMD EPYC).", "r²SCAN+rVV10 relaxation of a clean slab (64 atoms): 1,852 s on 16 vCPUs (AMD EPYC).", "PBEsol relaxation of a bulk metal in the DFT code (2 atoms): 9 s on 8 vCPUs (AMD EPYC).", "PBEsol relaxation of a clean slab, 2 runs (64 atoms): 82 to 551 s each on 16 vCPUs (Intel Xeon).", "search for sites and paths on the learned potential PET-MAD-S v1.6.0 (65 atoms): 105 s on 8 vCPUs (Intel Xeon).", "PBEsol single points that steer the search in the DFT code, 2 runs (65 atoms): 42 to 67 s each on one H100.", "search for sites and paths on the learned potential PET-OMAD-S v1.0.0, corrected to the DFT points so far, 2 runs (65 atoms): 124 to 205 s each on 8 vCPUs (Intel Xeon).", "PBEsol points that settle a minimum, and its search for lower states, in the DFT code (65 atoms): 66 s on one H100.", "PBEsol points that settle a saddle, and its search for lower states, in the DFT code (65 atoms): 54 s on one H100.", "PBEsol single point of a clean slab, with the search for lower states, in the DFT code (64 atoms): 774 s on 16 vCPUs (Intel Xeon).", "PBEsol states of a free atom in the DFT code (1 atoms): 16 s on 8 vCPUs (AMD EPYC).", "PBEsol single points for the adatom's vibrations in the DFT code, 2 runs (65 atoms): 28 s each on one H100.", "r²SCAN+rVV10 single point of a clean slab, with the search for lower states, in the DFT code (64 atoms): 1,074 s on 16 vCPUs (Intel Xeon).", "r²SCAN+rVV10 states of a free atom in the DFT code (1 atoms): 323 s on 8 vCPUs (AMD EPYC).", "r²SCAN+rVV10 points that settle a minimum, and its search for lower states, in the DFT code (65 atoms): 62 s on one H100.", "r²SCAN+rVV10 points that settle a saddle, and its search for lower states, in the DFT code (65 atoms): 108 s on one H100.", "RPBE relaxation of a bulk metal in the DFT code (2 atoms): 9 s on 8 vCPUs (AMD EPYC).", "RPBE relaxation of a clean slab, 2 runs (64 atoms): 195 to 760 s each on 16 vCPUs (Intel Xeon, Intel Xeon Platinum 8488C).", "RPBE single point of a clean slab, with the search for lower states, in the DFT code (64 atoms): 773 s on 16 vCPUs (AMD EPYC).", "RPBE states of a free atom in the DFT code (1 atoms): 24 s on 8 vCPUs (AMD EPYC).", "RPBE points that settle a minimum, and its search for lower states, in the DFT code (65 atoms): 44 s on one H100.", "RPBE points that settle a saddle, and its search for lower states, in the DFT code (65 atoms): 73 s on one H100."]}